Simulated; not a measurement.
{"material": "amorphous SiO₂/largely crystalline HfO₂ with an oxide layer of 75% Dy and 25% Na", "family": "dipole layers between amorphous silica and largely crystalline hafnia", "design": {"dopant": "Na", "codopant": "Dy", "share": 75}, "added_cations_1e14_per_cm2": {"Dy": 5.44, "Na": 1.81}, "method": "Learned potentials made this structure. NEP89 quenched the two films, and PET-MAD relaxed them, and then, with every mass set to 25 u, melted the middle of the stack at 5000 K, held it at 3200 K for 4.5 ps, cooled it to 1400 K in 9 ps and then to 100 K, and relaxed it. r²SCAN in our DFT code at 500 eV (PAW, Γ point, dipole correction) then relaxed it for up to 12 steps, towards 0.12 eV/Å. Atoms tagged 0 stayed where the potentials put them, and those tagged 2 moved as one body. The undoped stacks' and crystalline oxides' values were calculated beforehand in our DFT code, with the same PAW files. A threshold shift is the vacuum step of a blank, which is the same stack with a layer of HfO₂, less this stack's. The learned potential is poor for open 4f shells, so it melted Y in place of Dy, and only the DFT relaxation tells the two apart. There Dy is trivalent, with its 4f electrons held in the core, so their levels are left out of the gap.", "check_against_measurements": "This method missed its check: for six elements, differences between mean shifts were 0.32 V off, where 0.25 was allowed and predicting no change gives 0.44. That supports a large change's direction, and not its size. The other quantities are unchecked. Measured with Dy alone, in other stacks: about −0.25 V from a 1 nm cap, of which an unknown share reached the interface (Van Elshocht et al., Journal of Vacuum Science and Technology B 27, 209, 2009). No measured shift was compared for Na.", "limits": "There is no silicon channel, gate metal or fixed charge, and the layer was put at the interface by hand. The potentials have no explicit long-range electrostatics. PET-MAD's energies favour large dipoles more than r²SCAN's do, so it probably exaggerates differences between layers. The slab's free faces can set its gap. The melt's height is fixed by an assumed volume for each oxide, which the added thickness mostly repeats.", "note": "This is one small glass. Its step scatters from glass to glass by 0.6 to 1.2 V, depending on the layer, so only the mean of many is a prediction. A state's shares are as our DFT code divides it among the atoms, and another division would give other shares.", "caution": "Some of these results are doubtful; see the notes after them.", "zero_of_the_shifts": "The blank only adds HfO₂ to HfO₂, which should shift nothing, yet its vacuum step lies 0.26 ± 0.05 V from that of the stack with no layer, for an unknown cause. So the zero of these shifts is unsure by about that much, and those from the blank were mostly more negative than the measured ones.", "threshold_shift_of_all_cells_V": {"mean": -0.84, "standard_error": 0.089, "cells": 127, "mean_from_the_stack_with_no_layer": -0.579}, "r2SCAN": {"vacuum_step_hafnia_less_silica_eV": -1.497, "slab_gap_eV": 3.331, "highest_filled_state_shares": {"Si": 0.04, "O": 0.96, "Hf": 0.0, "Dy": 0.0, "Na": 0.0}, "lowest_empty_state_shares": {"Si": 0.0, "O": 0.39, "Hf": 0.61, "Dy": 0.0, "Na": 0.0}, "threshold_shift_V": 0.876, "largest_force_left_eV_per_angstrom": 0.659, "dopants": {"Dy": {"effective_coordination_number": 5.44, "oxygen_bond_angstrom": 2.297, "share_of_its_oxygens_on_Si": 0.4, "share_of_its_oxygens_on_Hf": 0.64}, "Na": {"effective_coordination_number": 4.34, "oxygen_bond_angstrom": 2.498, "share_of_its_oxygens_on_Si": 0.9, "share_of_its_oxygens_on_Hf": 0.0}}, "Si_O_Si_bridges": 43, "oxygens_on_one_Si": 11, "O_O_bonds": 0}, "structure_from_the_learned_potentials": {"cell_angstrom": [10.5, 10.5, 29.0], "elements": "Si O O Si Si O O O O Si O O O Si O Si O Si O O O O Si O Si Si Si Si O O Si O O O Si Si Si Si O O O O Si O O O Si O O O O O O O O Si O O O O O O O O O Si O Si O Si O Si O O O Hf O O Hf O Hf Hf Hf O O Hf Hf O Hf O O O Hf O Hf O O O O O Hf Hf O O Hf O Hf O O O O O O Hf Hf O O Hf O O O O O Hf O Hf O O O Hf O Hf O O O Hf Hf O O Hf O O O O O O Dy O Dy Dy Na O Dy O O Na O O O O Dy Dy", "tags": "011110101110101011011100011100110011010010000101001111111101111000100001212211212121211222211211112122212211112111122122121122222212211212112121111111111111111111", "positions_angstrom": [[6.169, 8.598, 8.525], [10.484, 1.043, 12.456], [9.766, 3.12, 9.936], [9.057, 0.756, 11.676], [8.234, 6.055, 12.867], [3.147, 6.063, 6.766], [6.686, 6.608, 12.475], [7.966, 6.501, 6.022], [5.548, 7.942, 9.982], [9.294, 8.766, 13.386], [0.318, 4.181, 18.598], [3.481, 0.656, 8.186], [3.928, 6.221, 18.057], [1.668, 5.991, 7.456], [6.103, 3.827, 12.779], [1.436, 3.488, 6.157], [1.206, 5.857, 13.597], [0.715, 2.221, 13.312], [7.749, 8.847, 8.716], [3.719, 5.354, 12.755], [5.14, 0.959, 10.216], [2.068, 7.24, 11.457], [9.06, 3.06, 6.502], [9.16, 4.525, 7.147], [2.323, 1.757, 8.373], [10.1, 4.129, 11.183], [6.796, 2.344, 12.966], [0.957, 6.845, 10.288], [2.502, 4.258, 5.144], [5.231, 5.897, 5.366], [8.764, 7.756, 9.464], [8.819, 4.752, 12.026], [0.892, 1.212, 8.895], [1.892, 6.64, 8.936], [6.268, 6.674, 10.866], [10.244, 2.281, 16.206], [6.396, 6.218, 6.51], [2.494, 6.49, 12.926], [6.425, 4.864, 7.447], [9.197, 1.808, 7.536], [8.381, 8.748, 14.717], [5.918, 7.503, 7.366], [6.14, 3.351, 6.87], [2.119, 2.193, 6.821], [5.834, 2.175, 7.94], [2.902, 2.886, 9.307], [3.899, 4.96, 5.793], [3.166, 7.656, 13.881], [10.445, 3.09, 5.562], [4.702, 3.563, 6.121], [8.333, 5.73, 14.454], [3.315, 0.196, 11.967], [0.336, 5.413, 10.567], [9.81, 0.796, 16.608], [5.336, 5.335, 10.728], [4.394, 1.344, 11.619], [4.022, 2.947, 11.657], [9.176, 0.634, 10.054], [7.493, 2.953, 5.988], [9.541, 6.147, 16.893], [7.778, 6.78, 10.306], [10.264, 8.014, 10.149], [2.068, 1.66, 14.075], [9.209, 6.753, 8.354], [0.376, 6.528, 6.535], [5.028, 0.92, 8.604], [0.336, 9.092, 13.638], [9.854, 1.72, 9.018], [5.696, 10.062, 8.104], [9.309, 6.097, 6.905], [1.32, 4.409, 7.517], [4.762, 4.362, 11.953], [7.296, 10.206, 22.038], [7.644, 8.86, 18.038], [2.042, 2.471, 23.804], [5.546, 3.842, 22.329], [10.308, 2.742, 14.593], [4.957, 1.379, 16.16], [3.798, 6.426, 23.432], [2.039, 8.92, 20.148], [2.046, 3.841, 22.331], [2.978, 1.586, 16.191], [9.045, 9.092, 22.331], [7.363, 1.02, 17.845], [5.548, 5.28, 23.855], [7.207, 2.152, 19.689], [2.179, 4.87, 18.15], [7.294, 7.68, 21.847], [0.298, 6.427, 23.432], [0.293, 7.679, 21.847], [9.046, 7.722, 23.805], [5.603, 8.835, 20.036], [1.951, 9.871, 18.191], [5.547, 0.03, 23.854], [8.913, 4.895, 18.321], [1.285, 2.655, 16.683], [5.532, 6.355, 20.014], [9.165, 6.372, 19.757], [2.043, 7.72, 23.807], [3.686, 8.83, 18.141], [2.045, 9.091, 22.333], [7.297, 6.427, 23.431], [3.79, 7.679, 21.848], [8.938, 1.135, 19.865], [0.296, 1.178, 23.429], [0.296, 10.205, 22.041], [0.165, 2.491, 19.795], [5.611, 4.924, 16.348], [5.487, 1.055, 19.653], [0.205, 8.796, 18.091], [0.292, 2.429, 21.845], [3.842, 3.62, 18.144], [0.658, 0.758, 18.936], [7.32, 7.598, 19.707], [9.139, 10.343, 18.325], [9.046, 0.03, 23.855], [3.789, 2.429, 21.845], [5.533, 4.993, 18.495], [0.297, 4.956, 22.042], [2.046, 0.029, 23.855], [2.08, 3.259, 20.184], [5.543, 2.472, 23.8], [1.888, 6.392, 19.504], [3.842, 7.55, 19.687], [2.048, 5.279, 23.856], [3.796, 1.178, 23.43], [9.043, 2.472, 23.801], [3.796, 4.955, 22.041], [5.543, 7.722, 23.803], [9.046, 3.843, 22.329], [5.48, 3.602, 20.184], [7.296, 1.178, 23.428], [3.795, 10.205, 22.041], [8.934, 3.616, 20.186], [7.358, 2.095, 14.43], [5.545, 9.093, 22.33], [3.903, 2.3, 19.713], [7.291, 2.431, 21.844], [2.015, 5.506, 16.331], [0.237, 7.611, 19.761], [9.047, 5.28, 23.855], [9.057, 8.912, 20.201], [7.297, 4.958, 22.039], [3.172, 1.054, 18.219], [2.35, 10.244, 16.076], [5.604, 1.22, 12.749], [2.249, 9.784, 13.735], [7.997, 1.968, 11.93], [5.616, 10.007, 17.859], [0.002, 5.159, 15.197], [3.379, 9.102, 10.215], [7.201, 6.213, 18.16], [7.668, 7.263, 16.125], [9.167, 3.413, 16.683], [7.156, 3.659, 18.297], [6.642, 10.147, 14.248], [9.213, 7.326, 12.618], [0.648, 3.454, 12.26], [5.624, 8.168, 16.127], [8.556, 9.865, 12.352], [6.697, 2.792, 16.277], [4.154, 6.605, 15.841]]}, "structure_after_r2SCAN": {"cell_angstrom": [10.5, 10.5, 29.0], "elements": "Si O O Si Si O O O O Si O O O Si O Si O Si O O O O Si O Si Si Si Si O O Si O O O Si Si Si Si O O O O Si O O O Si O O O O O O O O Si O O O O O O O O O Si O Si O Si O Si O O O Hf O O Hf O Hf Hf Hf O O Hf Hf O Hf O O O Hf O Hf O O O O O Hf Hf O O Hf O Hf O O O O O O Hf Hf O O Hf O O O O O Hf O Hf O O O Hf O Hf O O O Hf Hf O O Hf O O O O O O Dy O Dy Dy Na O Dy O O Na O O O O Dy Dy", "tags": "011110101110101011011100011100110011010010000101001111111101111000100001212211212121211222211211112122212211112111122122121122222212211212112121111111111111111111", "positions_angstrom": [[6.169, 8.598, 8.525], [10.077, 1.277, 12.486], [9.671, 3.184, 9.81], [8.742, 0.851, 11.597], [7.994, 6.105, 12.724], [3.147, 6.063, 6.766], [6.504, 6.778, 12.362], [7.966, 6.501, 6.022], [5.466, 8.045, 9.936], [9.017, 8.865, 13.261], [-0.185, 4.693, 18.336], [3.481, 0.656, 8.186], [3.379, 6.538, 17.908], [1.668, 5.991, 7.456], [5.912, 3.997, 12.741], [1.436, 3.488, 6.157], [1.139, 6.038, 13.445], [0.362, 2.528, 13.182], [7.749, 8.847, 8.716], [3.707, 5.822, 12.734], [5.007, 1.09, 10.193], [1.963, 7.445, 11.331], [9.06, 3.06, 6.502], [9.16, 4.525, 7.147], [2.323, 1.757, 8.373], [9.913, 4.272, 11.004], [6.354, 2.374, 12.76], [0.881, 6.953, 10.208], [2.502, 4.258, 5.144], [5.231, 5.897, 5.366], [8.722, 7.76, 9.446], [8.611, 4.834, 11.854], [0.892, 1.212, 8.895], [1.892, 6.64, 8.936], [6.137, 6.769, 10.766], [9.862, 2.71, 15.966], [6.396, 6.218, 6.51], [2.373, 6.81, 12.826], [6.425, 4.864, 7.447], [9.197, 1.808, 7.536], [7.998, 8.854, 14.498], [5.918, 7.503, 7.366], [6.14, 3.351, 6.87], [2.119, 2.193, 6.821], [5.834, 2.175, 7.94], [2.948, 2.538, 9.627], [3.899, 4.96, 5.793], [2.845, 8.115, 13.716], [10.445, 3.09, 5.562], [4.702, 3.563, 6.121], [7.917, 5.725, 14.288], [2.742, 0.65, 11.629], [0.154, 5.565, 10.435], [9.467, 1.198, 16.285], [5.2, 5.458, 10.626], [3.826, 1.809, 11.185], [3.665, 3.409, 11.702], [9.105, 0.687, 10.02], [7.493, 2.953, 5.988], [9.023, 6.574, 16.566], [7.668, 6.794, 10.227], [10.194, 8.122, 10.1], [1.71, 2.046, 13.952], [9.209, 6.753, 8.354], [0.376, 6.528, 6.535], [5.028, 0.92, 8.604], [0.032, 9.259, 13.552], [9.854, 1.72, 9.018], [5.696, 10.062, 8.104], [9.309, 6.097, 6.905], [1.32, 4.409, 7.517], [4.59, 4.668, 11.966], [6.793, 10.707, 21.657], [7.125, 9.346, 17.727], [1.54, 2.972, 23.422], [5.044, 4.343, 21.947], [9.933, 3.192, 14.369], [4.563, 1.912, 15.895], [3.295, 6.927, 23.05], [1.59, 9.39, 19.762], [1.543, 4.342, 21.949], [2.611, 2.087, 15.956], [8.543, 9.594, 21.95], [6.918, 1.497, 17.442], [5.046, 5.782, 23.473], [6.751, 2.634, 19.281], [1.704, 5.251, 17.908], [6.792, 8.182, 21.465], [-0.205, 6.928, 23.05], [-0.21, 8.18, 21.465], [8.543, 8.223, 23.423], [5.048, 9.332, 19.652], [1.47, 10.282, 17.79], [5.045, 0.532, 23.472], [8.428, 5.359, 18.007], [0.882, 3.165, 16.474], [5.078, 6.847, 19.681], [8.67, 6.858, 19.438], [1.54, 8.222, 23.425], [3.147, 9.065, 17.629], [1.542, 9.592, 21.951], [6.795, 6.928, 23.049], [3.288, 8.18, 21.466], [8.475, 1.609, 19.468], [-0.207, 1.679, 23.047], [-0.207, 10.706, 21.659], [-0.322, 2.934, 19.42], [5.184, 5.792, 16.026], [5.064, 1.541, 19.322], [-0.283, 9.229, 17.73], [-0.211, 2.93, 21.463], [3.385, 3.958, 17.668], [0.242, 1.214, 18.608], [6.829, 8.111, 19.347], [8.648, 10.767, 17.958], [8.543, 0.532, 23.473], [3.287, 2.93, 21.464], [5.081, 5.483, 18.144], [-0.205, 5.458, 21.66], [1.544, 0.531, 23.474], [1.624, 3.723, 19.773], [5.041, 2.973, 23.418], [1.371, 6.818, 19.266], [3.335, 7.991, 19.365], [1.546, 5.78, 23.474], [3.294, 1.679, 23.048], [8.54, 2.973, 23.419], [3.294, 5.457, 21.659], [5.041, 8.223, 23.421], [8.544, 4.344, 21.947], [4.981, 4.096, 19.801], [6.794, 1.68, 23.046], [3.293, 10.706, 21.66], [8.41, 4.071, 19.818], [6.973, 2.045, 14.205], [5.043, 9.594, 21.948], [3.46, 2.741, 19.336], [6.789, 2.932, 21.462], [1.459, 6.11, 16.201], [-0.245, 8.054, 19.393], [8.544, 5.782, 23.473], [8.582, 9.412, 19.838], [6.794, 5.459, 21.657], [2.806, 1.365, 17.942], [1.977, 10.708, 15.78], [5.006, 1.51, 12.545], [1.87, 10.221, 13.471], [7.563, 1.961, 11.713], [5.126, 10.489, 17.473], [-0.322, 5.598, 14.952], [3.21, 9.43, 10.156], [6.742, 6.681, 17.885], [7.02, 7.392, 15.741], [8.74, 3.771, 16.47], [6.649, 4.123, 17.869], [6.189, 10.256, 14.053], [9.063, 7.339, 12.616], [0.48, 3.639, 12.05], [5.219, 8.854, 15.79], [8.314, 9.887, 12.144], [6.351, 3.227, 15.826], [3.572, 7.44, 15.823]]}, "notes_on_the_results": {"known_limit": "Where our DFT code holds a lanthanide's 4f shell in the core, it uses pslibrary's PAW files with an added f projector. That projector was set by agreement with VASP, so a repeat in VASP isn't wholly independent. "}, "run_times": ["melt and quench of 2 cells with the learned potential PET-MAD, 64 runs (162 atoms): 2,286 to 7,151 s each on 4 vCPUs (AMD EPYC, Intel Xeon).", "r²SCAN relaxation in our DFT code, 127 runs (162 atoms): 120 to 1,140 s each on 16 vCPUs (AMD EPYC, Intel Xeon).", "HSE06 single point in our DFT code, 4 runs (162 atoms): 818 to 1,476 s each on 16 vCPUs (Intel Xeon)."]}